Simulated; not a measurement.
{"formula": "YSc2In3Se6", "space_group": "C2/m", "property": "point defect", "of": {"defect": "N on Se's site", "site": ["Se", "8j", 0.2414, 0.1733, 0.2053]}, "method": {"name": "DD-RSH-CAM supercell at one k-point, with the atoms held where r²SCAN+rVV10 left them after a search in PBEsol, and corrected for its size", "program": "VASP 6.6.1, with our DFT code for the band gap and the permittivities, and pydefect 0.10.1 for the correction", "known_error": "Four deep acceptors' levels were 0.4 to 1.2 eV deeper than measured."}, "notes": ["Only the nearest neighbours are listed, so longer bonds may be left out.", "A shallow level's depth isn't the hybrid's own, since the model takes its mass and permittivity from the study in r²SCAN."], "caution": "Some of these results are doubtful; see the notes after them.", "values": {"host_band_gap_eV": 0.76, "stable_charges": [0, -1], "transition_levels": [{"charges": "0/-1", "above_valence_band_eV": 0.0, "below_conduction_band_eV": 0.76, "kind": "shallow acceptor"}]}, "structure": {"cell": {"a": 6.879, "b": 11.895, "c": 7.959, "beta": 106.67}, "sites": [["Y", "2a", 0, 0, 0], ["Sc", "4g", 0, 0.3332, 0], ["In", "2d", 0, 0.5, 0.5], ["In", "4h", 0, 0.1625, 0.5], ["Se", "4i", 0.2799, 0, 0.7994], ["Se", "8j", 0.2414, 0.1733, 0.2053]], "relaxed_in": "r²SCAN+rVV10", "starting_structure": "a calculated one from the Alexandria database"}, "ground_state": {"method": "r²SCAN+rVV10", "program": "our DFT code", "energy_above_hull_meV_per_atom": 40, "magnetic_order": "none"}, "notes_on_the_results": {"notes": ["Charges from +1 to −1 were calculated, in a supercell of 48 atoms whose images lie 11.2 Å apart. There, at one mean-value k-point, away from Γ, VASP relaxed ten defect structures with PBEsol, and then, with r²SCAN+rVV10, the best at each charge that the defect held. A relaxation stops, often at its first step in the second functional, once it is predicted to gain under 4 meV more in the first or 8 meV in the second, and that gain is counted. One that runs out of steps may have up to 50 meV left. The size correction (after Kumagai and Oba) uses a static permittivity of 30 to 54 by axis. Of two sites it is on the one that is lowest at a charge of −1, by 0.02 eV in PBEsol. Its other charges were started only there, and on another site its levels may differ.", "VASP then ran DD-RSH-CAM on two of the defect's structures and on the perfect cell, with the atoms held. Those are the states that were stable in r²SCAN or might become so, and the hybrid hasn't tested any other charge. The valence-band top is the perfect cell's highest level, moved by r²SCAN's step from its k-point to the true top, and the gap of 0.8 eV is DD-RSH-CAM's by our DFT code. DD-RSH-CAM's share of exact exchange falls from 100% at short range to 10% at long range, which is the inverse of the crystal's electronic permittivity, and is half way between at 0.4 Å.", "As the Fermi level rises through the gap, the defect's charge goes from 0 to −1. (0/−1) is shallow: no deeper state of its hole was found, and a hydrogen-like model with a calculated band mass of 0.22 free-electron masses binds it by under 0.01 eV. No positive state was found to be stable in the gap.", "Counting from the valence-band top, the study from r²SCAN+rVV10's energies, in HSE06's gap of 0.7 eV, has (0/−1) shallow, under 0.01 eV from the valence-band top by a hydrogen-like model.", "At a charge of −1, it has 2 Sc at 2.06 Å, 1 Y at 2.26 Å and 1 In at 2.39 Å, where Se had 2 Sc at 2.74 Å, 1 Y at 2.85 Å and 3 In at 3.18 to 3.24 Å (of which 2 In are now 4.04 Å away), and lies 0.9 Å off the site, and one In atom has moved 1.4 Å towards the defect's site.", "In DD-RSH-CAM some of the charge is in a band at a charge of 0, so that state is left out.", "These further numbers aren't settled. A state at a charge of 0 isn't counted, since some of the charge is in a band. If it is counted, then by DD-RSH-CAM's own states, at 0 and −1, (0/−1) lies 0.51 eV inside the valence band. The energy of so spread a hole depends on the cell. At its one k-point, the perfect crystal's highest filled level lies 0.74 eV below the valence-band top, and the hole gains up to 0.17 eV by exchange with itself.", "The remaining notes are on the crystal's structure and ground state.", "In r²SCAN+rVV10, a gap as narrow as this crystal's is often half the real one, or less."]}, "run_times": {"this_property": ["Our DFT code, r²SCAN DFPT permittivity and Born charges with their ground state (12 atoms, 84 k-points, 525-point k-mesh for the density and further k-points of its own for the field's response): 4.2 min on 16 vCPUs (AMD EPYC).", "Our DFT code, RPA@r²SCAN dielectric matrix at one q-point with its ground state (12 atoms, 3 k-points, 1,301 empty bands, 150 eV screening cutoff): 33 s on 16 vCPUs (AMD EPYC).", "Our DFT code, DD-RSH-CAM single point (12 atoms, 48 k-points): 2.4 min on 16 vCPUs (Intel Xeon).", "Our DFT code, DD-RSH-CAM's screened stand-in single point with band energies (12 atoms, 48 k-points, bands at 4 k-points): 5.5 min on 16 vCPUs (Intel Xeon).", "Our DFT code, r²SCAN single point (12 atoms, 30 k-points): 13 s on 4 vCPUs (AMD EPYC).", "Our DFT code, r²SCAN single point (12 atoms, 160 k-points): 11 s on 16 vCPUs (AMD EPYC).", "Our DFT code, r²SCAN single point with band energies, 2 runs (12 atoms, 84 k-points): 10 s (bands at 36 k-points) and 17 s (bands at 135 k-points) on 16 vCPUs (AMD EPYC).", "Our DFT code, HSE06 single point with band energies (12 atoms, 48 k-points, bands at 4 k-points): 3.6 min on 16 vCPUs (AMD EPYC).", "Our DFT code, r²SCAN single point with band energies (12 atoms, 63 k-points, bands at 4 k-points): 14 s on 4 vCPUs (AMD EPYC).", "Our DFT code, r²SCAN DFPT Γ-point phonons, permittivity and Born charges with their ground state (12 atoms, 84 k-points, 525-point k-mesh for the density and further k-points of its own for the field's response): 5.2 min on 16 vCPUs (AMD EPYC).", "pydefect, finite-size charge corrections, 10 runs: 2 to 3 s each on 4 vCPUs, summing to 22 s.", "Its runs, timed or not, include those on the perfect crystal, and the semilocal search for the defect's structures."]}}